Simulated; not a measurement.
{"formula": "MgP2", "space_group": "Pna2_1", "property": "infrared spectrum", "method": {"name": "r²SCAN, from the harmonic vibrations at Γ and the Born charges", "program": "dft", "known_error": "In our tests of r²SCAN on 200 measured infrared and Raman lines of 41 crystals, half of the frequencies were within 1.6% and nine in ten within 7%, soft ones worst, but no intensity was compared with a measurement."}, "notes": ["By symmetry, the optical modes are 9A2, seen in Raman spectra alone; and 8A1 + 8B1 + 8B2, seen in both Raman and infrared spectra.", "Only a few kinds of bond are examined in naming a mode's motion, so it may also stretch others.", "The lines are at their harmonic, transverse frequencies. Stability away from Γ wasn't calculated. Intensities are areas, averaged over directions and for a mole of the formula as it's written. A relative one has the largest as 100, and is null where symmetry forbids the line. Brackets give the direction of the field that is absorbed. Only the main shares of the kinetic energy are given.", "The remaining notes are on the crystal's structure and ground state.", "The gap in r²SCAN is typically 20 to 30% too narrow, by our tests."], "structure": {"cell": {"a": 9.845, "b": 5.373, "c": 5.243}, "sites": [["Mg", "4a", 0.1481, 0.1017, 0], ["P", "4a", 0.0047, 0.7274, 0.1435], ["P", "4a", 0.122, 0.4465, 0.3429]], "relaxed_in": "r²SCAN", "starting_structure": "a calculated one from the Alexandria database"}, "values": {"infrared_active_lines": 24, "strongest_line_cm-1": 285, "its_intensity_km_per_mol": 169, "total_intensity_km_per_mol": 634, "highest_polar_longitudinal_frequency_cm-1": 466, "lines": [{"frequency_cm-1": 68, "symmetry": "A2", "relative_intensity": null, "raman_active": true, "kinetic_energy": "P 91%"}, {"frequency_cm-1": 81, "symmetry": "B1 (∥ a)", "relative_intensity": 0, "raman_active": true, "kinetic_energy": "P 77%, Mg 23%"}, {"frequency_cm-1": 116, "symmetry": "A2", "relative_intensity": null, "raman_active": true, "kinetic_energy": "P 66%, Mg 34%"}, {"frequency_cm-1": 128, "symmetry": "A1 (∥ c)", "relative_intensity": 0, "raman_active": true, "kinetic_energy": "P 62%, Mg 38%"}, {"frequency_cm-1": 148, "symmetry": "B2 (∥ b)", "relative_intensity": 1, "raman_active": true, "kinetic_energy": "Mg 59%, P 41%"}, {"frequency_cm-1": 154, "symmetry": "A1 (∥ c)", "relative_intensity": 1, "raman_active": true, "kinetic_energy": "P 64%, Mg 36%"}, {"frequency_cm-1": 155, "symmetry": "B2 (∥ b)", "relative_intensity": 0, "raman_active": true, "kinetic_energy": "P 61%, Mg 39%"}, {"frequency_cm-1": 158, "symmetry": "B1 (∥ a)", "relative_intensity": 2, "raman_active": true, "kinetic_energy": "Mg 53%, P 47%"}, {"frequency_cm-1": 160, "symmetry": "A2", "relative_intensity": null, "raman_active": true, "kinetic_energy": "Mg 56%, P 44%"}, {"frequency_cm-1": 173, "symmetry": "A1 (∥ c)", "relative_intensity": 0, "raman_active": true, "kinetic_energy": "Mg 61%, P 39%"}, {"frequency_cm-1": 187, "symmetry": "B2 (∥ b)", "relative_intensity": 3, "raman_active": true, "kinetic_energy": "P 77%, Mg 23%"}, {"frequency_cm-1": 252, "symmetry": "A2", "relative_intensity": null, "raman_active": true, "kinetic_energy": "Mg 51%, P 49%"}, {"frequency_cm-1": 277, "symmetry": "B1 (∥ a)", "relative_intensity": 0, "raman_active": true, "kinetic_energy": "Mg 67%, P 33%"}, {"frequency_cm-1": 285, "symmetry": "B2 (∥ b)", "relative_intensity": 100, "raman_active": true, "kinetic_energy": "Mg 69%, P 31%"}, {"frequency_cm-1": 295, "symmetry": "B1 (∥ a)", "relative_intensity": 8, "raman_active": true, "kinetic_energy": "P 88%"}, {"frequency_cm-1": 301, "symmetry": "A1 (∥ c)", "relative_intensity": 73, "raman_active": true, "kinetic_energy": "Mg 55%, P 45%"}, {"frequency_cm-1": 302, "symmetry": "A2", "relative_intensity": null, "raman_active": true, "kinetic_energy": "Mg 56%, P 44%"}, {"frequency_cm-1": 303, "symmetry": "B1 (∥ a)", "relative_intensity": 69, "raman_active": true, "kinetic_energy": "Mg 71%, P 29%"}, {"frequency_cm-1": 313, "symmetry": "A2", "relative_intensity": null, "raman_active": true, "kinetic_energy": "P 61%, Mg 39%"}, {"frequency_cm-1": 322, "symmetry": "A1 (∥ c)", "relative_intensity": 0, "raman_active": true, "kinetic_energy": "P 64%, Mg 36%"}, {"frequency_cm-1": 345, "symmetry": "B2 (∥ b)", "relative_intensity": 2, "raman_active": true, "kinetic_energy": "P 62%, Mg 38%"}, {"frequency_cm-1": 345, "symmetry": "A2", "relative_intensity": null, "raman_active": true, "kinetic_energy": "P 63%, Mg 37%"}, {"frequency_cm-1": 346, "symmetry": "B1 (∥ a)", "relative_intensity": 58, "raman_active": true, "kinetic_energy": "P 57%, Mg 43%"}, {"frequency_cm-1": 358, "symmetry": "B2 (∥ b)", "relative_intensity": 38, "raman_active": true, "kinetic_energy": "P 63%, Mg 37%"}, {"frequency_cm-1": 373, "symmetry": "A1 (∥ c)", "relative_intensity": 3, "raman_active": true, "kinetic_energy": "P 61%, Mg 39%"}, {"frequency_cm-1": 414, "symmetry": "A1 (∥ c)", "relative_intensity": 2, "raman_active": true, "kinetic_energy": "P 94%", "motion": "stretches P–P"}, {"frequency_cm-1": 427, "symmetry": "A2", "relative_intensity": null, "raman_active": true, "kinetic_energy": "P 85%", "motion": "stretches P–P"}, {"frequency_cm-1": 438, "symmetry": "B1 (∥ a)", "relative_intensity": 3, "raman_active": true, "kinetic_energy": "P 97%", "motion": "stretches P–P"}, {"frequency_cm-1": 444, "symmetry": "B2 (∥ b)", "relative_intensity": 2, "raman_active": true, "kinetic_energy": "P 95%", "motion": "stretches P–P"}, {"frequency_cm-1": 461, "symmetry": "A1 (∥ c)", "relative_intensity": 0, "raman_active": true, "kinetic_energy": "P 100%", "motion": "stretches P–P"}, {"frequency_cm-1": 463, "symmetry": "B1 (∥ a)", "relative_intensity": 5, "raman_active": true, "kinetic_energy": "P 99%", "motion": "stretches P–P"}, {"frequency_cm-1": 465, "symmetry": "B2 (∥ b)", "relative_intensity": 4, "raman_active": true, "kinetic_energy": "P 99%", "motion": "stretches P–P"}, {"frequency_cm-1": 467, "symmetry": "A2", "relative_intensity": null, "raman_active": true, "kinetic_energy": "P 96%", "motion": "stretches P–P"}]}, "ground_state": {"method": "r²SCAN", "program": "dft", "energy_above_hull_meV_per_atom": 63, "magnetic_order": "none"}, "notes_on_the_results": {"notes": ["The Born charges, as means over directions and each element's atoms, are 1.85 for Mg and −0.93 for P. A line's dipole needn't follow from the mean Born charges, since their principal values run from 1.40 to 2.26 for Mg and from −1.39 to −0.20 for P."]}, "run_times": {"this_property": ["r²SCAN DFPT Γ-point phonons, permittivity and Born charges with their ground state (12 atoms, 75 k-points, further k-points of its own for the field's response): 5 s on one H100 GPU."]}}